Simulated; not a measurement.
{"formula": "PrPdGa", "space_group": "Pnma", "property": "electric field gradients and quadrupole couplings", "method": {"name": "r²SCAN", "program": "our DFT code", "known_error": "In our tests on 74 crystals, 83 quadrupole couplings of various elements lay typically 10% from the measured ones, and within 25% four times in five, though small ones can be far off."}, "notes": ["The gradients are for atoms at rest. Vzz is the tensor's principal value of largest size. A coupling is the size of eQVzz/h, for the isotope's tabulated quadrupole moment Q (Stone, IAEA, INDC(NDS)-0833, 2021).", "The gradient at Pd is what is left of large parts that cancel. In our repeats of gradients over 0.3 × 10²¹ V/m² that passed our other checks, our DFT code's and VASP's sizes differed by over a quarter at 3 of 36 sites of Pd and 12 of 55 of Pt.", "In our tests on five metals of lanthanides with 4f in the core, each relaxed in both codes, our DFT code's and VASP's gradients at atoms other than the lanthanide and Pt differed by up to a quarter, and small ones and their asymmetries by more.", "Any hyperfine field from the 4f moments of Pr is left out.", "The remaining notes are on the crystal's structure and ground state.", "Pr is calculated as trivalent, with its 4f electrons held in the core, so their moment and levels are left out. Its PAW file is pslibrary's, regenerated with an added f projector that was set by agreement with VASP."], "caution": "Some of these results are doubtful; see the notes after them.", "structure": {"cell": {"a": 7.253, "b": 4.584, "c": 7.663}, "sites": [["Pr", "4c", 0.0229, 0.25, 0.1968], ["Pd", "4c", 0.2941, 0.25, 0.9068], ["Ga", "4c", 0.1737, 0.25, 0.5795]], "relaxed_in": "r²SCAN", "starting_structure": "a calculated one from the Materials Project"}, "values": {"sites": {"Pr": {"Vzz_1e21_V_per_m2": null}, "Pd": {"Vzz_1e21_V_per_m2": 11.9, "asymmetry": 0.14, "isotope": "105Pd", "quadrupole_coupling_size_MHz": 190, "highest_NQR_line_MHz": 56.8}, "Ga": {"Vzz_1e21_V_per_m2": 4.82, "asymmetry": 0.42, "Vzz_axis": "towards a neighbouring Pd", "isotope": "69Ga", "quadrupole_coupling_size_MHz": 19.9, "highest_NQR_line_MHz": 10.3}}}, "ground_state": {"method": "r²SCAN", "program": "our DFT code", "energy_above_hull_meV_per_atom": 0, "magnetic_order_without_4f_moments": "none"}, "notes_on_the_results": {"notes": ["In 10²¹ V/m², Vzz comes out as +4.24 (asymmetry 0.55) at Pr. That isn't given as a value, since the 4f electrons are frozen as a round shell, which leaves out their own gradient.", "By Löwdin's projections, Ga's p orbital along the axis of Vzz holds 0.73 electrons, and the two across it 0.81 each on average. These counts move charge from anions to cations, so they compare only between sites with like neighbours, and to about 0.03 electron. In our tests an imbalance of under 0.2 electron followed the gradient poorly.", "At Pd, a coarser mesh of k-points may change the gradient by up to a quarter, or by 0.04 × 10²¹ V/m² where it is small.", "The remaining notes are on the crystal's structure and ground state.", "Learned potentials relaxed some other structures of this formula and put them higher, and DFT didn't calculate them, so one may still be lower."]}, "run_times": {"this_property": ["Our DFT code, r²SCAN single point with electric field gradients, 2 runs (12 atoms): 11 s (350 k-points) and 20 s (720 k-points) on 16 vCPUs (AMD EPYC).", "Our DFT code, r²SCAN single point (12 atoms, 350 k-points): 18 s on 16 vCPUs (AMD EPYC).", "Together these used 13 vCPU-minutes."]}}